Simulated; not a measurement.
{"formula": "SnSe2", "space_group": "P-3m1", "property": "phonon spectrum", "method": {"name": "harmonic phonons by finite displacements in r²SCAN+rVV10", "program": "The DFT code for the forces and phonopy 4.13 for the interpolation, with our own scripts for the force constants and sums", "known_error": "In our tests of r²SCAN on insulators without moments, the highest optical frequency at Γ, without any longitudinal shift, was typically 1.3% from the measured one (91 crystals) and the entropy at 298 K 1.2% (62), with nine in ten within about 6 and 4%, but one soft polar mode was 30% too low."}, "notes": ["The force constants are from frozen waves at 8 distinct wavevectors, on a superlattice that is at least 12 Å across.", "The LO–TO splitting is from Born charges and ε∞ found by perturbation theory with r²SCAN.", "The optical frequencies at Γ are without the shift of the longitudinal modes.", "The sums over the modes are given whether or not the crystal survives to each temperature, and leave out anharmonicity and thermal expansion.", "An instability between the calculated wavevectors could be missed, as could a weak one to a uniform strain.", "The Debye temperature is that of a Debye spectrum with the same mean frequency, and can lie far from the usual one, which rests on the sound waves.", "The dispersion's lines are in the reciprocal axes of the conventional cell, and run from Γ up to the wave that doubles the primitive cell. A point with * is interpolated, which is least sure for the lowest branches, and can make a real mode imaginary. At ζ = 0 the longitudinal modes have their shift for that direction.", "The values leave out spin–orbit coupling."], "caution": "Some of these results are doubtful; see the notes after them.", "structure": {"cell": {"a": 3.825, "c": 6.233}, "sites": [["Sn", "1a", 0, 0, 0], ["Se", "2d", "1/3", "2/3", 0.2529]], "relaxed_in": "r²SCAN+rVV10", "starting_structure": "a measured one from the Crystallography Open Database"}, "values": {"has_imaginary_modes": false, "highest_frequency_cm-1": 260, "optical_frequencies_at_gamma_cm-1": [122, 122, 147, 147, 190, 250], "highest_longitudinal_frequency_at_gamma_cm-1": 259, "frequencies_at_zone_boundary_cm-1": {"A": [23, 23, 37, 112, 112, 154, 154, 187, 260], "L": [60, 74, 120, 130, 148, 158, 181, 181, 222], "M": [63, 77, 105, 130, 154, 162, 178, 179, 225]}, "dispersion_cm-1": {"(ζ, 0, 0)": {"ζ = 0": [0, 0, 0, 122, 122, 147, 190, 212, 250], "ζ = 1/8*": [14, 30, 53, 122, 136, 149, 186, 213, 236], "ζ = 1/4": [37, 56, 97, 115, 155, 159, 177, 195, 224], "ζ = 3/8*": [56, 72, 107, 124, 160, 161, 175, 179, 225], "ζ = 1/2": [63, 77, 105, 130, 154, 162, 178, 179, 225]}, "(ζ, ζ, 0)": {"ζ = 0": [0, 0, 0, 122, 122, 147, 190, 212, 250], "ζ = 1/6*": [39, 73, 101, 135, 135, 168, 175, 199, 212], "ζ = 1/4": [56, 101, 118, 134, 150, 169, 169, 190, 203], "ζ = 1/3*": [63, 113, 113, 154, 156, 156, 165, 194, 194], "ζ = 1/2": [63, 77, 105, 130, 154, 162, 178, 179, 225]}, "(0, 0, ζ)": {"ζ = 0": [0, 0, 0, 122, 122, 147, 147, 190, 259], "ζ = 1/8*": [8, 8, 14, 121, 121, 149, 149, 189, 259], "ζ = 1/4*": [16, 16, 26, 117, 117, 151, 151, 188, 259], "ζ = 3/8*": [21, 21, 34, 114, 114, 153, 153, 187, 259], "ζ = 1/2": [23, 23, 37, 112, 112, 154, 154, 187, 260]}}, "density_of_states": {"bin_width_cm-1": 20, "percent_of_modes": [1, 4, 8, 7, 5, 10, 12, 13, 19, 10, 8, 3, 1]}, "mean_frequency_cm-1": 138, "mean_frequency_by_element_cm-1": {"Sn": 129, "Se": 143}, "debye_temperature_of_the_mean_frequency_K": 265, "widest_gap_cm-1": 0, "zero_point_energy_meV_per_atom": 25.7, "vibrational_free_energy_meV_per_atom": {"50 K": 25, "100 K": 20, "200 K": -4, "298 K": -38, "600 K": -188, "1000 K": -445}, "vibrational_entropy_J_per_K_mol_atoms": {"50 K": 5.2, "100 K": 14.6, "200 K": 29.0, "298 K": 38.3, "600 K": 55.4, "1000 K": 68.0}, "isochoric_heat_capacity_J_per_K_mol_atoms": {"50 K": 9.0, "100 K": 17.8, "200 K": 22.8, "298 K": 23.9, "600 K": 24.7, "1000 K": 24.8}, "isochoric_specific_heat_at_298_K_J_per_g_K": 0.259, "mean_on_site_force_constant_N_per_m": {"Sn": 145, "Se": 105}, "rms_displacement_along_one_axis_at_298_K_Å": {"Sn": 0.118, "Se": 0.117}, "rms_displacement_along_one_axis_at_0_K_Å": {"Sn": 0.04, "Se": 0.044}, "rms_displacement_by_axis_at_298_K_Å": {"Sn": {"c": 0.161, "perpendicular to c": 0.089}, "Se": {"c": 0.139, "perpendicular to c": 0.104}}}, "measured": ["Measured: Debye temperature 180 K (1T, CdI2-type, powder, calorimetric, low-temperature heat capacity).", "Measured: heat capacity 76.7 J/(mol K) (298.15 K).", "Measured: standard entropy 118 J/(mol K), or 39.33 J/(K·mol of atoms) (298 K).", "Measured: standard entropy 118 J/(mol K) (298 K)."], "ground_state": {"method": "r²SCAN+rVV10", "program": "dft", "energy_above_hull_meV_per_atom": 0, "magnetic_order": "none"}, "notes_on_the_results": {"notes": ["The zone's boundary is listed only where a wave doubles the cell. The softest mode there has 53% of its kinetic energy on Se and 47% on Sn, and moves the atoms mostly perpendicular to c.", "The spectrum has no gap wider than 6 cm⁻¹.", "The displacements are rough, since they rest on long waves that slide layers, chains or molecules past one another.", "The remaining notes are on the crystal's structure and ground state.", "At its size, the gap in r²SCAN+rVV10 is typically 20 to 40% too narrow, by our tests, and can be under half the real one."]}, "run_times": {"this_property": ["r²SCAN+rVV10 single point, 5 runs (3 atoms, 864 k-points): 46 s to 1.8 min each on 4 vCPUs, summing to 5.9 min.", "r²SCAN+rVV10 single point, 22 runs: from 25 s (6 atoms, 432 k-points) to 1.8 min (12 atoms, 216 k-points) on 16 vCPUs, summing to 21 min.", "r²SCAN DFPT permittivity and Born charges with their ground state (3 atoms, 320 k-points, 1,568-point k-mesh for the field's response in a reduced basis): 5.7 min on 4 vCPUs (Intel Xeon).", "phonopy, phonon spectrum and thermal properties from given force constants (3 atoms): 1 s on 4 vCPUs (Intel Xeon).", "phonopy, phonon density of states from given force constants (3 atoms): 1 s on 4 vCPUs (Intel Xeon).", "phonopy, phonon dispersion from given force constants (3 atoms): 1 s on 4 vCPUs (Intel Xeon).", "Together these used 6.3 vCPU-hours."]}}